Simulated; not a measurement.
{"formula": "MgIr2B2", "space_group": "Fddd", "property": "relaxed structure and formation energy", "method": {"name": "r²SCAN", "program": "our DFT code", "known_error": "On alloys and other crystals with few anions or none in our tests, it missed measured formation enthalpies by 0.05 eV per atom and volumes by 1.5% on average. Its competing phases and elements may have used any of our builds. Put on one zero, their energies agreed within 0.13 meV per atom in nine of ten, but about one magnetic run in fifty ended in another state."}, "notes": ["A learned potential took the relaxation's first steps, and DFT finished it. No distortion of lower symmetry was looked for, except any that an order of spins or orbitals brings, so the crystal may be unstable against one.", "The values with spin–orbit coupling rest on a further run, with no atom moved. All the others leave it out. In our tests on six compounds, our DFT code and VASP differed by 0.01 eV per atom on average in the coupling's effect on the formation energy.", "The hull is built from a list of measured and predicted phases of these elements, in the same method. Most of those were relaxed by a learned potential and then loosely by DFT, which in a few left the potential's cell as it was.", "In our tests the cohesive energies of 22 transition metals missed by 0.4 eV per atom on average, and a compound carries its elements' errors in proportion.", "The states at the Fermi level are averaged over about 0.1 eV.", "The formation energy is relative to hcp Mg, fcc Ir and α-rhombohedral B."], "structure": {"origin_choice": 2, "cell": {"a": 5.241, "b": 9.266, "c": 11.28}, "sites": [["Mg", "8a", 0.125, 0.125, 0.125], ["Ir", "16g", 0.125, 0.125, 0.5009], ["B", "16f", 0.125, 0.4488, 0.125]], "relaxed_in": "r²SCAN", "before_relaxation": {"source": "a calculated one, made by putting other elements into a structure from the Materials Project or the Crystallography Open Database and relaxing it with the learned potential PET-OMat", "space_group": "Fddd", "origin_choice": 2, "cell": {"a": 5.234, "b": 9.354, "c": 11.397}, "sites": [["Mg", "8a", 0.125, 0.125, 0.125], ["Ir", "16g", 0.125, 0.125, 0.5006], ["B", "16f", 0.125, 0.4493, 0.125]]}}, "values": {"formation_energy_eV_per_atom": -0.491, "energy_above_hull_meV_per_atom": 0, "cohesive_energy_eV_per_atom": 6.16, "band_gap_eV": 0.0, "states_at_fermi_level_per_eV_per_atom": 0.08, "unenhanced_sommerfeld_coefficient_mJ_per_K2_per_mol_of_atoms": 0.19, "density_g_per_cm3": 10.44, "volume_Å3_per_atom": 13.69, "magnetic_order": "none", "formation_energy_with_spin_orbit_eV_per_atom": -0.474, "band_gap_with_spin_orbit_eV": 0.0, "states_at_fermi_level_with_spin_orbit_per_eV_per_atom": 0.09, "dimensions_of_bonding": 3, "is_polar": false, "nearest_neighbours_Å": {"Ir–B": 2.05, "Mg–Ir": 2.97}, "neighbours": {"Mg": "8 Ir (4 at 2.97 and 4 at 3.02 Å) and 6 B (2 at 3.00 and 4 at 3.09 Å) [4 more B at 3.18 Å]", "Ir": "4 B (2 at 2.05 and 2 at 2.15 Å), 3 Ir (2 at 2.66 and 1 at 2.80 Å) and 4 Mg (2 at 2.97 and 2 at 3.02 Å)", "B": "4 Ir (2 at 2.05 and 2 at 2.15 Å) and 3 Mg (1 at 3.00 and 2 at 3.09 Å)"}, "shortest_distances_of_other_pairs_Å": {"Mg–Mg": 3.88}, "lowest_mixture_of_other_formulas": [{"formula": "Mg10Ir19B16", "space_group": "I-43m", "share_of_atoms": 0.881, "formation_energy_eV_per_atom": -0.521, "structure_is_from": "the Materials Project"}, {"formula": "Ir4B5", "space_group": "P2_1/m", "share_of_atoms": 0.063, "formation_energy_eV_per_atom": -0.238, "structure_is_from": "our own calculations"}, {"formula": "Mg2B25", "space_group": "P-4n2", "share_of_atoms": 0.056, "formation_energy_eV_per_atom": -0.1, "structure_is_by_analogy": true}], "energy_above_that_mixture_meV_per_atom": -11}, "notes_on_the_results": {"notes": ["Learned potentials relaxed some other structures of this formula and put them higher, and DFT didn't calculate them. The nearest is in space group I4/mmm, and is estimated to lie about 110 meV per atom higher.", "The relaxed crystal is itself among the listed phases, one built by analogy with a form of CaIr₂B₂.", "No lower state came from starting with parallel spins.", "It has no gap, as the valence and conduction bands overlap, by at least 0.43 eV.", "With spin–orbit coupling it has no gap, as the valence and conduction bands overlap by at least 0.39 eV. Without it there is none, as they overlap by at least 0.43 eV. The two overlaps come from different k-points, so a change in them needn't all be the coupling's."]}, "run_times": {"relaxation_and_ground_state": ["The learned potential PET-MAD, first guess at the structure, which DFT may not use (10 atoms): 16 s on 4 vCPUs (AMD EPYC).", "Our DFT code, r²SCAN single point, 5 runs (10 atoms): from 8 s (240 k-points, light settings) to 15 s (240 k-points, spin-polarised, light settings) on 4 vCPUs (AMD EPYC), summing to 59 s.", "Our DFT code, r²SCAN relaxation (10 atoms, 256 k-points, 5 steps): 10 s on 16 vCPUs (AMD EPYC).", "Our DFT code, r²SCAN single point with band energies, 2 runs (10 atoms, 360 k-points): 7 s (bands at 298 k-points) and 18 s (bands at 890 k-points) on 16 vCPUs (AMD EPYC).", "Our DFT code, r²SCAN single point with band energies, 2 runs (10 atoms, 360 k-points): 16 s (bands at 44 k-points) and 18 s (bands at 29 k-points) on 4 vCPUs (AMD EPYC).", "Our DFT code, r²SCAN single point with density of states (10 atoms, 6×6×6 k-mesh, 12×12×12 k-mesh for the density of states): 10 s on 16 vCPUs (AMD EPYC).", "Our DFT code, r²SCAN+SOC single point with density of states (10 atoms, 6×6×6 k-mesh, 12×12×12 k-mesh for the density of states): 27 s on 16 vCPUs (AMD EPYC).", "Our DFT code, r²SCAN+SOC single point with band energies (10 atoms, 6×6×6 k-mesh, bands at 13 k-points): 11 s on 16 vCPUs (AMD EPYC).", "Together these used 29 vCPU-minutes."]}}